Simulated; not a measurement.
{"formula": "BaGaAl", "space_group": "Cm", "property": "optical response and colour of a metal", "method": {"name": "r²SCAN", "program": "dft", "known_error": "In our tests on 21 metals, its reflectance near 633 nm missed the measured one by 4 percentage points in the median, but by 19 to 28 in copper, TiN and AuAl₂, and in an earlier test by 38 in VN."}, "notes": ["The spectrum is that of independent particles, without local fields or spin–orbit coupling. The free electrons' damping isn't calculated, but taken as 0.1 eV. The transitions between bands are smeared by 0.1 eV, and their lifetimes, which would smooth peaks and dips, are left out.", "A reflectance is a flat surface's at normal incidence, and the colour is that of its mirror reflection in daylight. They and ε are means over polarisations. The film is free-standing and has that mean ε, and the sunlight is AM1.5G. The sphere is far smaller than the wavelength, and a value for a range is a mean over photon energy.", "The lowest plasmon is taken as the first energy at which ε₁ rises through zero with an ε₂ under 2, or under 5 if that zero is sharp. The strongest peak of energy loss can lie far higher. Over 8 eV ε₁ often grazes zero, so the plasmon can be many eV wide, and another zero could have counted. Its energy hasn't been tested against measurement."], "caution": "The crystal's structure or ground state is in some doubt; see the notes after the results.", "structure": {"cell": {"a": 11.812, "b": 4.387, "c": 8.013, "beta": 125.86}, "sites": [["Ba", "2a", 0, 0, 0], ["Ba", "2a", 0.1216, 0, 0.6733], ["Ga", "2a", 0.3472, 0, 0.511], ["Ga", "2a", 0.4302, 0, 0.2669], ["Al", "2a", 0.6978, 0, 0.4118], ["Al", "2a", 0.7833, 0, 0.1701]], "relaxed_in": "r²SCAN", "starting_structure": "a calculated one from the Alexandria database"}, "values": {"unscreened_plasma_energy_of_free_electrons_eV": 3.15, "least_unscreened_plasma_energy_over_polarisations_eV": 2.2, "polarisation_of_plasmon_and_onset": "in the direction in which the crystal conducts best", "lowest_plasmon_eV": 10.85, "interband_onset_eV": null, "reflectance_percent": {"450 nm": 53, "550 nm": 47, "633 nm": 46, "650 nm": 46}, "permittivity_at_633_nm": {"ε1": 5.3, "ε2": 16}, "interband_ε2": {"0.5 eV": 24, "0.75 eV": 24, "1 eV": 18, "1.25 eV": 18, "1.5 eV": 19, "2 eV": 15, "3 eV": 16, "5 eV": 5.0}, "colour_CIELAB": {"L*": 74, "a*": 1, "b*": -6, "C*": 6}, "sunlight_absorbed_by_an_opaque_piece_percent": 50, "daylight_through_a_10_nm_film_percent": 27, "width_of_hyperbolic_range_eV": 0.0, "absorption_of_a_small_sphere_in_water_um2_per_um3": {"400 to 700 nm": 13, "700 to 1350 nm": 5.6}, "mean_interband_ε2_from_800_to_2500_nm": 21}, "ground_state": {"method": "r²SCAN", "program": "dft", "energy_above_hull_meV_per_atom": 29, "magnetic_order": "none"}, "notes_on_the_results": {"notes": ["The free electrons' plasma energy is 3.15 eV (4.0 along b, 3.0 at 6° from a and 2.2 nearly perpendicular to the ab plane). The plasmon is given for light polarised in the direction in which the crystal conducts best. That polarisation's ε₁ first rises through zero at 0.95 eV, but with an ε₂ of 23 that is too damped to count as a plasmon. The lowest zero that is sharp, or has little loss, is the plasmon at 10.85 eV.", "Up to 8 eV, the mean ε₂ of the transitions between bands has a local peak of 19 at 2.6 eV. For light polarised in the direction in which the crystal conducts best, the ε₂ of the transitions between bands is already over 1 at 0.3 eV, the lowest energy that is looked at, so no onset is given. A clear window, in which it stays under 1 just above the plasmon, is looked for only where the plasmon lies under 5 eV.", "At 633 nm, by axis, ε is 0.46 + 19i along b, 4.5 + 15i at 14° from a and 11 + 13i at 22° from c. Depending on the polarisation, the reflectance runs from 40 to 53%, a contrast of 13 points.", "The absorption of a small sphere of it in water has no strong, clear peak between 0.5 and 5 eV, but rises to 101 μm² per μm³ by 5 eV. The sphere's plasmon needs ε₁ near −3.5 and a small ε₂.", "From 2.46 eV to 3.75 eV, ε₁ is negative for one polarisation and positive for another, and that is the widest of several such stretches. But to count as hyperbolic it has to be larger in size than ε₂ in both, and no such range is 0.05 eV wide. Within that stretch it comes nearest at 2.86 eV, where ε is −4.8 + 16i along b and 5.0 + 17i perpendicular to the ab plane.", "The remaining notes are on the crystal's structure and ground state.", "The crystal lies 29 meV per atom above another structure of this formula, one from Alexandria in space group P4/nmm."]}, "run_times": {"this_property": ["r²SCAN single point with independent-particle optics (6 atoms, 400 k-points, 200-point k-mesh for the optics, 84 bands, k·p interpolation between the k-points): 1.8 min on 4 vCPUs (Intel Xeon)."]}}